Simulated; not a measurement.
{"formula": "Sr4RhPd", "space_group": "C2/c", "property": "Bader charges", "method": {"name": "r²SCAN, with Bader's analysis of the density", "program": "our DFT code", "known_error": "In our tests on over 100 crystals, our DFT code's and VASP's mean charges of an element differed by 0.01 e in the median, and by about 0.3 e at most, in perchlorates, where our DFT code's match a calculation with all the electrons."}, "notes": ["A Bader charge is not an oxidation state: in a salt it's usually smaller, and in an alloy it also counts how the atoms share the space.", "Our own script averages the atoms' charges, and gives any maximum of the density on a bond between two like atoms of a non-metal or metalloid to those atoms.", "Electrons between the atoms, as in an electride, count as an atom's unless the density has a maximum there."], "values": {"mean_charges_e": {"Sr": 1.07, "Rh": -2.07, "Pd": -2.21}, "mean_basin_volumes_Å3": {"Sr": 26.6, "Rh": 40.9, "Pd": 51.8}}, "structure": {"cell": {"a": 9.779, "b": 14.354, "c": 6.901, "beta": 124.72}, "sites": [["Sr", "8f", 0.127, 0.1752, 0.097], ["Sr", "8f", 0.2042, 0.4417, 0.2633], ["Rh", "4e", 0, 0.0017, 0.25], ["Pd", "4e", 0, 0.6366, 0.25]], "relaxed_in": "r²SCAN", "starting_structure": "a calculated one from the Open Quantum Materials Database"}, "ground_state": {"method": "r²SCAN", "program": "our DFT code", "energy_above_hull_meV_per_atom": 13, "magnetic_order": "none"}, "run_times": {"this_property": ["Our DFT code, r²SCAN single point with Bader charges (12 atoms, 224 k-points): 21 s on 16 vCPUs (AMD EPYC)."]}}